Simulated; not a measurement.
{"formula": "Y2Cu3Ga5", "space_group": "P-4m2", "property": "relaxed structure and formation energy", "method": {"name": "r²SCAN", "program": "dft", "known_error": "On alloys and other crystals with few anions or none in our tests, it missed measured formation enthalpies by 0.05 eV per atom and volumes by 1.5% on average. Its competing phases and elements may have used any of our builds. Put on one zero, their energies agreed within 0.13 meV per atom in nine of ten, but about one magnetic run in fifty ended in another state."}, "notes": ["A learned potential took the relaxation's first steps, and DFT finished it. No distortion of lower symmetry was looked for, except any that an order of spins or orbitals brings, so the crystal may be unstable against one.", "The hull is built from a list of measured and predicted phases of these elements, in the same method. Most of those were relaxed by a learned potential and then loosely by DFT, which in a few left the potential's cell as it was.", "In our tests the cohesive energies of 22 transition metals missed by 0.4 eV per atom on average, and a compound carries its elements' errors in proportion.", "The states at the Fermi level are averaged over about 0.1 eV.", "A label such as Cu1 counts that element's sites, in the structure's order.", "The formation energy is relative to hcp Y (ferromagnetic in r²SCAN, unlike the real metal; the moments lower that metal by about 40 meV per Y atom), fcc Cu and α-Ga."], "values": {"formation_energy_eV_per_atom": -0.509, "energy_above_hull_meV_per_atom": 27, "cohesive_energy_eV_per_atom": 3.92, "band_gap_eV": 0.0, "states_at_fermi_level_per_eV_per_atom": 0.31, "unenhanced_sommerfeld_coefficient_mJ_per_K2_per_mol_of_atoms": 0.73, "density_g_per_cm3": 6.91, "volume_Å3_per_atom": 17.23, "magnetic_order": "none", "dimensions_of_bonding": 3, "is_polar": false, "nearest_neighbours_Å": {"Cu–Ga": 2.4, "Ga–Ga": 2.44, "Y–Ga": 3.14}, "neighbours": {"Y": "10 Ga (4 at 3.14, 4 at 3.15 and 2 at 3.35 Å) and 6 Cu (4 at 3.21 and 2 at 3.35 Å)", "Cu1 and Cu2": "4 Ga at 2.40 Å, 4 Cu at 2.90 Å and 4 Y at 3.21 Å [distorted cuboctahedron]", "Cu3": "8 Ga (4 at 2.50 and 4 at 2.90 Å) and 4 Y at 3.35 Å [distorted cuboctahedron]", "Ga1": "4 Ga at 2.50 Å, 4 Cu at 2.90 Å and 4 Y at 3.35 Å [distorted cuboctahedron]", "Ga2": "3 Ga (1 at 2.44 and 2 at 2.50 Å), 2 Cu at 2.50 Å and 4 Y at 3.15 Å", "Ga3": "4 Cu at 2.40 Å, 1 Ga at 2.44 Å and 4 Y at 3.14 Å"}, "lowest_mixture_of_other_formulas": [{"formula": "YCuGa3", "space_group": "I4mm", "share_of_atoms": 0.5, "formation_energy_eV_per_atom": -0.542, "structure_is_by_analogy": true}, {"formula": "YCu3Ga2", "space_group": "Cmmm", "share_of_atoms": 0.3, "formation_energy_eV_per_atom": -0.417, "structure_is_by_analogy": true}, {"formula": "YCuGa2", "space_group": "Cmcm", "share_of_atoms": 0.2, "formation_energy_eV_per_atom": -0.596, "structure_is_by_analogy": true}], "energy_above_that_mixture_meV_per_atom": 7}, "structure": {"cell": {"a": 4.099, "c": 10.255}, "sites": [["Y", "2g", 0, 0.5, 0.2414], ["Cu", "1a", 0, 0, 0], ["Cu", "1b", 0.5, 0.5, 0], ["Cu", "1c", 0.5, 0.5, 0.5], ["Ga", "1d", 0, 0, 0.5], ["Ga", "2g", 0, 0.5, 0.6392], ["Ga", "2g", 0, 0.5, 0.8775]], "relaxed_in": "r²SCAN", "before_relaxation": {"source": "a guess, made by putting other elements into another crystal's structure, and relaxing or resizing it with learned potentials", "space_group": "P-4m2", "cell": {"a": 4.086, "c": 10.258}, "sites": [["Y", "2g", 0, 0.5, 0.2424], ["Cu", "1a", 0, 0, 0], ["Cu", "1b", 0.5, 0.5, 0], ["Cu", "1c", 0.5, 0.5, 0.5], ["Ga", "1d", 0, 0, 0.5], ["Ga", "2g", 0, 0.5, 0.6396], ["Ga", "2g", 0, 0.5, 0.8764]]}}, "notes_on_the_results": {"notes": ["The crystal lies 27 meV per atom above another structure of this formula, one from Alexandria in space group Ibam. That structure has a formation energy of −0.536 eV per atom and 17.1 Å³ per atom, and is listed with 20 atoms in its primitive cell. On its own mesh of k-points, that structure's gap is zero in r²SCAN.", "The relaxed crystal is itself among the listed phases, one built by analogy with a form of Tb₂Cu₃Ga₅.", "No lower state came from starting with parallel or opposed spins."]}, "run_times": {"relaxation_and_ground_state": ["The learned potential PET-MAD, first guess at the structure, which DFT may not use (10 atoms): 15 s on 4 vCPUs (AMD EPYC).", "r²SCAN single point, 10 runs: from 13 s (10 atoms, 196 k-points, light settings) to 68 s (20 atoms, 98 k-points, spin-polarised, light settings) on 4 vCPUs (Intel Xeon), summing to 5.3 min.", "r²SCAN single point, 2 runs (20 atoms, 108 k-points, spin-polarised, light settings): 25 to 36 s each on 16 vCPUs (Intel Xeon).", "r²SCAN relaxation, 2 runs (10 atoms, 5 steps): 10 s (256 k-points) and 24 s (486 k-points) on 16 vCPUs.", "r²SCAN single point with band energies (10 atoms, 256 k-points, bands at 126 k-points): 10 s on 16 vCPUs (AMD EPYC).", "Together these used 50 vCPU-minutes."]}}